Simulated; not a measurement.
{"formula": "ZrTiO4", "space_group": "P1", "property": "spin–orbit splittings at the band edges", "method": {"name": "r²SCAN with spin–orbit coupling", "program": "dft", "known_error": "In our tests on 11 semiconductors with no atom heavier than tellurium, r²SCAN's split-off energies were typically 5% under the measured ones (in Carrier and Wei, arXiv:cond-mat/0403409), while its gaps are usually too narrow, and its spin splittings have had only one test against measurement (Sakano et al., arXiv:1205.3005)."}, "notes": ["The bands, and so the gap, were made self-consistent with spin–orbit coupling, with no atom moved.", "Coordinates of k are in the reciprocal axes of the conventional cell.", "The remaining notes are on the crystal's structure and ground state.", "In a wide-gap oxide of Ti, V, Nb, Ta, Mo or W, the gap in r²SCAN is typically 0 to 15% below the measured edge of absorption, by our tests."], "values": {"r²SCAN_gap_without_the_coupling_eV": 3.19, "r²SCAN_gap_with_the_coupling_eV": 3.18, "valence_top_at": "zone-boundary point k = (0, 0, 0.5)", "conduction_bottom_at": "near k = (0.02, −0.1, 0.27)", "valence_spin_splitting_meV": 0, "valence_spin_splitting_coefficient_α_eV_Å": "under 0.05", "conduction_spin_splitting_meV": 6}, "measured": ["Measured on ZrTiO4 (alloy, Pbcn): band gap 3.65 eV (diffuse reflectance at room temperature)."], "structure": {"cell": {"a": 4.911, "b": 5.388, "c": 10.003, "alpha": 94.71, "beta": 92.35, "gamma": 91.24}, "sites": [["Zr", "1a", 0, 0, 0], ["Zr", "1a", 0.0195, 0.0175, 0.5007], ["Zr", "1a", 0.4355, 0.5023, 0.0041], ["Zr", "1a", 0.9476, 0.5771, 0.7197], ["Ti", "1a", 0.4733, 0.4774, 0.4781], ["Ti", "1a", 0.4937, 0.1166, 0.7422], ["Ti", "1a", 0.521, 0.0763, 0.2339], ["Ti", "1a", 0.9761, 0.5894, 0.2366], ["O", "1a", 0.1769, 0.6933, 0.8917], ["O", "1a", 0.177, 0.332, 0.1395], ["O", "1a", 0.2146, 0.665, 0.3951], ["O", "1a", 0.2295, 0.8802, 0.6532], ["O", "1a", 0.237, 0.3634, 0.6153], ["O", "1a", 0.2344, 0.1975, 0.8783], ["O", "1a", 0.2722, 0.8297, 0.145], ["O", "1a", 0.3112, 0.1639, 0.3842], ["O", "1a", 0.6568, 0.1758, 0.0735], ["O", "1a", 0.6657, 0.4201, 0.8334], ["O", "1a", 0.7102, 0.411, 0.3192], ["O", "1a", 0.7238, 0.2316, 0.594], ["O", "1a", 0.7392, 0.7099, 0.556], ["O", "1a", 0.7397, 0.9183, 0.8191], ["O", "1a", 0.7855, 0.6845, 0.081], ["O", "1a", 0.7993, 0.9164, 0.3145]], "relaxed_in": "r²SCAN", "starting_structure": "a calculated one from the Alexandria database"}, "ground_state": {"method": "r²SCAN", "program": "dft", "energy_above_hull_meV_per_atom": 21, "magnetic_order": "none"}, "notes_on_the_results": {"notes": ["Without the coupling, neither edge is a threefold level that lies clear of the other bands, so no split-off energy is given.", "Spins at the valence edge: the band's two branches lie within 1 meV of each other. Near the zone-boundary point k = (0, 0, 0.5) they have no splitting that is linear in k, or one with a coefficient under 0.05 eV Å. The fit gives about 0.007, which is too small to be resolved here.", "Spins at the conduction edge: the band's two branches lie 5.7 meV apart. The edge lies 0.197 Å⁻¹ from the zone-boundary point k = (0, 0, 0.5), where time reversal makes them meet, and 7.9 meV lower than the band there. That is more than the splitting, so the edge has been moved by something else, and no linear coefficient describes it.", "The remaining notes are on the crystal's structure and ground state.", "Another structure of this formula, one from Alexandria in space group P2/c, lies 17 meV per atom below the crystal."]}, "run_times": {"this_property": ["r²SCAN+SOC single point with band energies (24 atoms, 40 k-points, with a search for the band edges over many further k-points): 80 s on 16 vCPUs (AMD EPYC)."]}}